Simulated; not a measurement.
{"formula": "Ba4Mn3O7(BO3)", "space_group": "Amm2", "property": "relaxed structure and formation energy", "method": {"name": "r²SCAN+U (U = 1.7 eV on Mn)", "program": "dft", "known_error": "On oxides and halides with a U in our tests, it missed measured formation enthalpies by 0.03 eV per atom and volumes by 1% on average. Its competing phases and elements may have used any of our builds. Put on one zero, their energies agreed within 0.13 meV per atom in nine of ten, but about one magnetic run in fifty ended in another state."}, "notes": ["A learned potential took the relaxation's first steps, and DFT finished it. No distortion of lower symmetry was looked for, except any that an order of spins or orbitals brings, so the crystal may be unstable against one.", "The hull is built from a list of measured and predicted phases of these elements, in the same method. Most of those were relaxed by a learned potential and then loosely by DFT, which in a few left the potential's cell as it was.", "The energies of the metals with a U, and of O₂, F₂ and Cl₂, each have a shift that is fitted to measured formation enthalpies.", "A label such as Ba1 counts that element's sites, in the structure's order.", "The formation energy is relative to bcc Ba, Mn's fitted energy, α-rhombohedral B and O₂'s fitted energy.", "Our list of phases has no other structure of this formula, so none was compared.", "Its gap is called direct or indirect in the zone of the magnetic cell, which is twice as large as the crystal's primitive cell and folds its bands.", "In our tests on oxides, the gap in r²SCAN with a U missed measured ones by 0.5 eV on average, and was about as often too wide as too narrow.", "r²SCAN+U can choose the wrong magnetic order, or give one to a crystal that really has none."], "caution": "Some of these results are doubtful; see the notes after them.", "values": {"formation_energy_eV_per_atom": -2.685, "energy_above_hull_meV_per_atom": 9, "band_gap_eV": 1.16, "gap_is_direct": false, "least_direct_gap_eV": 1.21, "density_g_per_cm3": 5.82, "volume_Å3_per_atom": 14.04, "magnetic_order": "antiferromagnetic", "kind_of_order_is_decided_in_this_method": true, "net_moment_μB_per_formula_unit": 0.0, "dimensions_of_bonding": 3, "is_polar": true, "nearest_neighbours_Å": {"B–O": 1.37, "Mn–O": 1.94, "Ba–O": 2.73}, "neighbours": {"Ba1": "11 O at 2.77 to 3.08 Å", "Ba2": "9 O at 2.73 to 2.85 Å", "Mn1 and Mn2": "5 O at 1.94 to 2.11 Å [MnO₅ square pyramid]", "B": "3 O (2 at 1.37 and 1 at 1.40 Å)", "O1, O3, O5 and O6": "2 Mn at 1.94 to 2.10 Å (166 to 178° apart) and 4 Ba at 2.73 to 3.00 Å", "O2": "1 B at 1.40 Å, 1 Mn at 2.11 Å (B–O–Mn 180°) and 4 Ba at 2.86 Å", "O4": "1 B at 1.37 Å and 4 Ba (2 at 2.73 and 2 at 3.08 Å)"}, "shortest_distances_of_other_pairs_Å": {"Ba–B": 3.27, "Ba–Mn": 3.33, "Ba–Ba": 3.85, "Mn–Mn": 3.85}, "lowest_mixture_of_other_formulas": [{"formula": "Ba2Mn2O5", "space_group": "Ama2", "share_of_atoms": 0.438, "formation_energy_eV_per_atom": -2.559, "structure_is_from": "our own calculations"}, {"formula": "Ba8Mn8O21", "space_group": "Pm", "share_of_atoms": 0.257, "formation_energy_eV_per_atom": -2.557, "structure_is_from": "the Materials Project"}, {"formula": "Ba3(BO3)2", "space_group": "C2/c", "share_of_atoms": 0.153, "formation_energy_eV_per_atom": -3.107, "structure_is_from": "our own calculations"}, {"formula": "Ba2Mn(BO3)2", "space_group": "C2/m", "share_of_atoms": 0.153, "formation_energy_eV_per_atom": -2.898, "structure_is_from": "OQMD"}], "energy_above_that_mixture_meV_per_atom": 9}, "structure": {"cell": {"a": 3.853, "b": 16.743, "c": 7.832}, "sites": [["Ba", "4d", 0, 0.1256, -0.001], ["Ba", "4d", 0, 0.1287, 0.5], ["Mn", "2b", 0.5, 0, 0.7552], ["Mn", "4e", 0.5, 0.2412, 0.7494], ["B", "2b", 0.5, 0, 0.2031], ["O", "2a", 0, 0, 0.7255], ["O", "2b", 0.5, 0, 0.025], ["O", "4d", 0, 0.2474, 0.249], ["O", "4e", 0.5, 0.0729, 0.2837], ["O", "4e", 0.5, 0.1158, 0.7454], ["O", "4e", 0.5, 0.2476, 0.9998]], "relaxed_in": "r²SCAN+U (U = 1.7 eV on Mn)", "before_relaxation": {"source": "a guess, made by putting other elements into another crystal's structure, and relaxing or resizing it with learned potentials", "space_group": "Amm2", "cell": {"a": 3.858, "b": 16.575, "c": 7.883}, "sites": [["Ba", "4d", 0, 0.1271, 0], ["Ba", "4d", 0, 0.1288, 0.4977], ["Mn", "2b", 0.5, 0, 0.7583], ["Mn", "4e", 0.5, 0.2395, 0.7485], ["B", "2b", 0.5, 0, 0.201], ["O", "2a", 0, 0, 0.7234], ["O", "2b", 0.5, 0, 0.0229], ["O", "4d", 0, 0.247, 0.2481], ["O", "4e", 0.5, 0.0738, 0.281], ["O", "4e", 0.5, 0.1169, 0.7454], ["O", "4e", 0.5, 0.2481, 0.9987]]}}, "notes_on_the_results": {"notes": ["Through its 11 O, Ba1 shares faces with 6 Ba and 4 Mn, edges with 2 Mn and 2 B, and corners with 11 Ba. Through its 9 O, Ba2 shares faces with 5 Ba and 2 Mn, edges with 4 Mn, and corners with 10 Ba and 2 B. Through its 5 O, Mn1 shares faces with 4 Ba, edges with 4 Ba, and corners with 4 Mn (Mn–O–Mn 166 to 177°) and 1 B. Through its 5 O, Mn2 shares faces with 4 Ba, edges with 4 Ba, and corners with 5 Mn (Mn–O–Mn 169 to 178°). Through its 3 O, B shares edges with 4 Ba, and corners with 4 Ba and 1 Mn.", "The relaxed crystal is itself among the listed phases, one built by analogy with a form of Sr₄Mn₃BO₁₀.", "Occupations of the d shells' natural orbitals, out of 1 for each spin, with U = 1.7 eV on Mn: Mn1, majority 1.00, 0.99 × 2, 0.97, 0.50 and minority 0.24, 0.11 × 2, 0.09 × 2; Mn2, majority 0.99 × 3, 0.96, 0.44 and minority 0.25, 0.14, 0.12, 0.10 × 2.", "The electrons with a U may settle in several states, and this is the lowest that a search found in this cell."]}, "run_times": {"relaxation_and_ground_state": ["The learned potential PET-OMat, first guess at the structure, which DFT may not use (18 atoms): 10 s on 4 vCPUs (AMD EPYC).", "r²SCAN+U single point, 4 runs (spin-polarised): from 19 s (18 atoms, 32 k-points) to 37 s (36 atoms, 16 k-points, light settings) on 4 vCPUs (AMD EPYC), summing to 1.9 min.", "r²SCAN+U single point, 15 runs (spin-polarised): from 9 s (18 atoms, 120 k-points, light settings) to 88 s (36 atoms, 200 k-points) on 16 vCPUs (AMD EPYC), summing to 8.2 min.", "r²SCAN+U search for the lowest filling of the orbitals, 2 runs (spin-polarised, light settings): 29 s (18 atoms, 12 k-points) and 48 s (36 atoms, 9 k-points) on 4 vCPUs (AMD EPYC).", "r²SCAN+U relaxation, 4 runs (spin-polarised): from 25 s (36 atoms, 16 k-points, 6 steps) to 37 s (36 atoms, 36 k-points, 6 steps) on 16 vCPUs (AMD EPYC), summing to 2.0 min.", "r²SCAN+U single point with band energies, 2 runs (36 atoms, 200 k-points, spin-polarised): 86 s (bands at 11 k-points) and 2.2 min (bands at 46 k-points) on 16 vCPUs (AMD EPYC).", "Together these used 3.9 vCPU-hours."]}}